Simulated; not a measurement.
{"material": "amorphous Al₇₅La₂₅ oxide", "nominal_atomic_percent": {"Al": 30.0, "La": 10.0, "O": 60.0}, "how_its_cells_were_made": "The learned potential PET-MAD-S 1.6 cooled 6 melts of about 100 atoms (starting temperature 3300 to 4400 K) at 73 to 97 K/ps, with its pressure corrected to DFT's, to 45% of their starting temperature, and then to 300 K in a few ps. VASP, in r²SCAN+rVV10 without spin, then relaxed each glass's atoms and volume at 0 K. Springs kept the hot anions from pairing. So fast a quench leaves more disorder than a real glass has, and the composition may really crystallise or unmix.", "cell": "Number 3 of 6. One cell's values scatter about the glass's.", "atoms_in_the_cell": {"Al": 30, "La": 10, "O": 60}, "structure": {"method": "A learned potential's quench, last relaxed in r²SCAN+rVV10 by our DFT code.", "cubic_cell_side_angstrom": 10.738, "positions_angstrom": {"Al": [[6.11, 5.15, 6.8], [7.1, 0.88, 2.74], [9.53, 5.52, 2.63], [4.67, 3.01, 9.03], [1.63, 1.09, 0.89], [3.93, 3.68, 1.37], [9.86, 7.33, 10.35], [0.41, 2.77, 6.28], [8.85, 4.79, 5.79], [2.02, 8.16, 5.3], [2.09, 8.71, 0.43], [3.95, 10.65, 9.45], [6.44, 4.72, 3.47], [2.24, 6.08, 10.22], [8.2, 7.34, 7.62], [2.16, 1.69, 8.44], [2.07, 9.45, 8.03], [7.39, 3.02, 8.09], [1.99, 10.26, 3.45], [4.83, 0.71, 1.42], [0.59, 4.06, 0.11], [7.41, 8.92, 4.54], [10.12, 7.35, 5.06], [4.8, 6.8, 4.86], [9.21, 2.38, 10.52], [10.4, 10.15, 9.84], [9.94, 4.9, 8.45], [7.48, 6.98, 1.72], [6.67, 3.05, 0.73], [6.94, 1.55, 5.45]], "La": [[9.53, 10.65, 6.61], [1.97, 5.99, 2.63], [3.54, 2.32, 4.28], [4.79, 10.18, 6.21], [5.04, 7.46, 9.37], [7.07, 10.7, 9.54], [2.29, 5.17, 7.06], [9.93, 2.39, 3.05], [9.9, 9.15, 2.31], [4.83, 8.42, 2.28]], "O": [[8.41, 2.94, 1.29], [5.06, 3.66, 10.65], [9.78, 3.87, 9.85], [10.37, 6.92, 3.37], [0.94, 9.23, 4.4], [0.84, 10.16, 0.43], [0.36, 2.31, 0.54], [7.2, 10.55, 5.17], [0.92, 6.9, 5.78], [6.45, 1.3, 1.06], [7.68, 1.61, 7.09], [10.09, 1.78, 5.31], [3.2, 4.23, 2.93], [2.83, 8.56, 6.77], [3.22, 7.16, 0.7], [5.24, 9.6, 8.5], [0.36, 9.64, 8.29], [9.36, 0.8, 9.7], [8.13, 9.08, 7.8], [9.13, 6.79, 1.12], [5.38, 6.15, 3.36], [0.9, 5.21, 9.3], [4.66, 10.09, 0.34], [8.9, 6.57, 6.11], [2.51, 1.06, 10.07], [5.09, 1.31, 9.18], [9.14, 8.84, 4.92], [0.07, 4.7, 1.74], [2.83, 9.08, 9.57], [8.31, 4.38, 7.51], [7.75, 5.46, 2.58], [5.23, 1.72, 5.71], [3.26, 7.45, 4.26], [2.96, 0.24, 7.78], [5.52, 0.0, 2.91], [3.5, 1.86, 1.6], [7.41, 2.19, 3.9], [3.07, 3.18, 8.34], [7.48, 8.37, 2.84], [3.21, 10.73, 4.55], [1.92, 3.26, 5.56], [5.85, 8.22, 5.08], [0.87, 7.38, 0.05], [1.2, 0.87, 2.66], [5.69, 3.62, 2.26], [10.59, 4.4, 6.82], [6.99, 4.67, 5.27], [8.72, 0.26, 2.49], [5.8, 3.78, 7.89], [9.34, 6.6, 8.83], [4.54, 5.64, 6.12], [0.6, 1.78, 7.7], [6.22, 7.38, 0.64], [9.28, 8.99, 10.51], [7.47, 2.58, 9.77], [3.33, 6.16, 8.86], [6.61, 6.58, 7.73], [2.4, 4.54, 0.49], [9.59, 4.51, 4.19], [2.5, 9.22, 2.11]]}}, "density": {"method": "The volume that VASP's r²SCAN+rVV10 gave after the learned potential's quench.", "known_error": "It was 4% from the measured density (root mean square) in 45 oxide glasses and dense films.", "g_per_cm3": 4.24}, "thermal_conductivity": {"method": "Calculated by the harmonic theory of Allen and Feldman, in r²SCAN+rVV10 without spin, by our plane-wave PAW DFT code. That relaxed the cell's atoms again at its volume, to 0.003 eV/Å, and found its force constants by perturbation theory, at 500 eV and Γ. They were interpolated to 4×4×4 wavevectors, with the long-ranged forces of the Born charges. A mode's diffusivity sums its couplings to the others by the heat flux, and we gave that sum's delta function a Gaussian's standard deviation of 1.3 meV, which is four spacings of the lower half of the modes. The modes have Bose–Einstein statistics, and the structure is frozen at every temperature. Anharmonicity, the long free paths of sound waves, any electrons' heat and a film's interfaces are left out.", "known_error": "It usually reads low, and it failed its check on films. For about 55 bulk oxide glasses at room temperature, it gave a median 0.8 of the measured value, and 0.65 to 1.1 for eight in ten. About a quarter of those were measured as diffusivities, which we multiplied by our own heat capacities. For 19 oxide and nitride films the median was 0.8 too, but that range was 0.5 to 1.6, and it predicted the changes between one laboratory's films no better than assuming none. In–Zn and In–Ga–Zn oxides read 0.45 to 0.75, and no oxide of Hf or Zr could be checked. Other temperatures are nearly unchecked, and the cold values can be much lower still, as Si₃N₄'s was at 100 K.", "cautions": ["Some of these results are doubtful; see the notes after them."], "at_300_k_w_per_m_k": 1.01, "along_x_y_and_z_at_300_k_w_per_m_k": [1.03, 0.974, 1.02], "by_temperature_w_per_m_k": {"100 K": 0.424, "150 K": 0.638, "200 K": 0.8, "250 K": 0.919, "300 K": 1.01, "400 K": 1.12, "500 K": 1.18, "600 K": 1.22}, "notes_on_the_results": {"cautions": ["In this cell, some interpolated modes away from Γ are imaginary, and are left out."]}}, "dielectric_response": {"method": "Perturbation theory in r²SCAN+rVV10 by our DFT code, on a shifted 2×2×2 mesh, with the ions' part from the harmonic modes at Γ. One soft mode can dominate that part in a cell.", "known_error": "These weren't themselves checked against measurements. In 356 oxide cells both constants were a median 2% above those of a method in VASP, whose static constant erred by about 25% against measured oxides. That one was 1.6 to 1.8 times too high for five of nine films with much La or Zr, and only 0.4 to 0.6 of the four highest measured constants, those of Nb₂O₅, SrTa₂O₆, LaLuO₃ and a bismuth borate.", "electronic_dielectric_constant": 3.24, "static_dielectric_constant": 14.1, "mean_born_charges_e": {"Al": 2.73, "La": 3.99, "O": -2.03}}, "run_times": ["r²SCAN+rVV10 relaxation, perturbation theory with a field and Allen–Feldman sums in our DFT code (100 atoms): 434 s on 16 vCPUs (AMD EPYC)."]}